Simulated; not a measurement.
{"film": "amorphous Ga–Zn oxide (Ga:Zn = 5:1)", "defect": "an oxygen vacancy", "method": "Plane-wave PAW DFT in VASP 6.6.1, with the potentials In_d, Ga_d_GW, Zn, O and H, at 450 eV, in a periodic amorphous cell of about 72 metal atoms, made self-consistent at the one k-point (¼, ¼, ¼). Each run begins with a rough one in PBEsol, which in a charged cell gives a BRMIX warning, as it starts from neutral atoms. Every run is a single point at a structure that r²SCAN relaxed in our DFT code, in a cell that a learned potential had quenched. A defect's structure is a minimum from a search about one site. It needn't be the lowest there, nor its charge the stable one. The cell has one defect for about 100 O, and a uniform background cancels any charge. Its O are matched to the perfect film's by the least movement, which also names any vacant site, and a distance from the defect is from the nearest of that site and its H. r²SCAN and LAK are meta-GGAs, and HSE06 is a screened hybrid. A quadrupole coupling, as NMR sees it, is C_Q = eQV_zz/h, where V_zz is the largest principal value in size of the electric field gradient at the nucleus, with the atoms at rest and no spin. η is that tensor's asymmetry, from 0 to 1, and near 1 the sign of C_Q means little. Q is 2.85783 for ²H, −25.58 for ¹⁷O, 772 for ¹¹⁵In, 107 for ⁷¹Ga and 122 for ⁶⁷Zn, in mb (Pyykkö, Mol. Phys. 116, 1328, 2018), the last good to 8%. The cores are frozen, so their polarisation is left out. The atoms described are any H, any hydroxyl's O, the nearest metal to any H on metal and, where electrons are trapped, the nearby metal or pair of metals whose spheres gain most s electrons in r²SCAN. Beside an H, those must also match the metals that hold the electrons in our DFT code. If that leaves no O or no metal, the most changed one is added, which is that within 4 Å whose 1s level the defect moves most, up or down. In, Ga and Zn count as bonded to O within 2.65, 2.35 and 2.5 Å, and to H within 2.45, 2.2 and 2.25, and H to O within 1.3.", "film's_making": "The film is modelled by 8 cubic, periodic and stoichiometric cells of 174 atoms, with no surface and no hydrogen of their own. A learned potential cooled each from a melt, at 10 K/ps from 1,900 to 700 K, at no pressure. r²SCAN relaxed the cells to zero pressure, though a cube keeps a shear stress of about 1 GPa, and aged them: it put a vacancy (neutral, and +2) or a proton at each O, or a hydride beside each metal atom, relaxed, undid that and relaxed again, and kept any form that was over 0.04 eV lower with no O–O or metal–metal bond. A wider search can still find lower ones. A sputtered or ALD film isn't made so, and its structure may differ.", "known_errors": "Against PySCF's r²SCAN with all electrons in 11 small molecules, the gradients at In, Ga and Zn were on average 10 to 12% too small with the usual potentials, and 2 to 4% with semicore ones, which free the next s and p shells. With either they were about 4% too small at O, and 3% too large at H. In four cells of amorphous InGaZnO₄, semicore potentials raised In's by 10%, Ga's by 9% and Zn's by 4%. No value here is corrected for that. In five defects' cells with the usual potentials, a cutoff of 600 eV or four k-points moved an element's in r²SCAN by under 1% on average. No larger cell was tried, and no second code has repeated a film.", "lab_check": "Against seven measured couplings of Zn, Ga and O in crystalline oxides and hydroxides, r²SCAN's median miss was 20%, which misses our bar of 15%, LAK's 20% and HSE06's 18%. r²SCAN's were 20 to 26% too small at three Ga, 43% at the one Zn, and up to 17% too large at three O. With semicore potentials, which we tried afterwards, its median miss was 18%. We found none at In or H, or in a film.", "series": "Quadrupole couplings: oxygen vacancies in amorphous Ga–Zn oxide (Ga:Zn = 5:1)", "cell": {"name": "cell 1, site 151", "atoms_with_no_defect": "Ga60 Zn12 O102", "side_Å": 12.77, "film's_density_g/cm³": 5.2}, "charge": "0", "metals_about_the_vacant_site_in_the_perfect_film": "Ga2Zn2", "atoms_within_4_Å_of_the_defect_or_described_below,_by_their_numbers_in_this_cell,_xyz_in_Å": "the vacant site: 0.00 0.00 0.00; Zn 62: 0.80 -0.29 1.31; Ga 48: -1.56 -0.23 0.35; Zn 69: -0.04 2.13 0.58; O 88: -1.68 -0.46 -1.53; Ga 29: -0.03 -0.81 -2.19; O 156: 1.66 1.49 1.09; O 92: -0.35 2.37 -1.40; O 99: 1.59 0.09 -2.30; O 141: 2.06 -1.74 1.16; O 157: -2.15 -2.06 0.53; O 143: 0.55 -2.49 -1.71; O 154: -0.97 1.97 2.32; O 87: -2.95 1.07 0.60; Ga 39: 1.14 1.89 -2.36; Ga 3: 1.74 -2.77 -0.29; O 167: 0.77 -0.34 3.30; Ga 35: -0.25 1.15 3.76; O 146: -0.68 -0.40 -3.87; O 129: 0.33 -3.82 0.99; Ga 54: -1.34 -3.36 1.61", "about_this_form": ["Ga 29 gains under 0.2 e of Bader charge in our DFT code's r²SCAN, or a tenth of the two trapped electrons, so it isn't counted as sharing them."], "nuclei": [{"nucleus": "¹⁷O of atom 156", "is": "the most changed O within 4 Å", "neighbours_(and_how_many_O_each_metal_has)": "Ga at 1.82 Å (5 O), Zn at 1.89 Å (4 O), Zn at 1.99 Å (3 O)", "from_the_defect_Å": 2.48, "in_the_perfect_film": "Ga at 1.86 Å (5 O), Zn at 1.96 Å (5 O), Zn at 1.97 Å (4 O), Ga at 2.14 Å (5 O)", "moved_from_there_Å": 0.9, "in_the_perfect_film_in_r²SCAN": {"C_Q_MHz": -2.1, "η": 0.74}, "C_Q_MHz": {"r²SCAN": -4.98, "LAK": -4.69, "HSE06": -5.15}, "η": {"r²SCAN": 0.86, "LAK": 0.84, "HSE06": 0.84}}, {"nucleus": "⁷¹Ga of atom 48", "is": "a metal with a share of the trapped electrons", "neighbours": "O at 1.91, 1.93 and 1.93 Å; nearest metal Zn at 2.54 Å", "from_the_defect_Å": 1.61, "in_the_perfect_film": "O at 1.83, 1.87, 1.90, 2.00 and 2.18 Å; nearest metal Zn at 2.88 Å", "moved_from_there_Å": 0.31, "s_electrons_gained_in_r²SCAN": 0.16, "in_the_perfect_film_in_r²SCAN": {"C_Q_MHz": 23.1, "η": 0.83}, "C_Q_MHz": {"r²SCAN": -21.6, "LAK": -23.1, "HSE06": -22.9}, "η": {"r²SCAN": 0.83, "LAK": 0.77, "HSE06": 0.79}}, {"nucleus": "⁷¹Ga of atom 29", "is": "a metal that gains s electrons but holds little of the trapped ones", "neighbours": "O at 1.81, 1.84, 1.85 and 1.85 Å; nearest metal Ga at 2.80 Å", "from_the_defect_Å": 2.34, "in_the_perfect_film": "O at 1.87, 1.92, 1.92, 1.93 and 1.94 Å; nearest metal Ga at 2.90 Å", "moved_from_there_Å": 0.42, "s_electrons_gained_in_r²SCAN": 0.05, "in_the_perfect_film_in_r²SCAN": {"C_Q_MHz": 12.0, "η": 0.4}, "C_Q_MHz": {"r²SCAN": 28.1, "LAK": 28.1, "HSE06": 28.8}, "η": {"r²SCAN": 0.46, "LAK": 0.46, "HSE06": 0.48}}], "other_atoms_within_4_Å": {"columns": "the atom (and its neighbours), its distance from the defect in Å, C_Q in MHz in the perfect film in r²SCAN, the same here in r²SCAN, LAK and HSE06, and η here in r²SCAN", "rows": ["Zn 62 (3 O, was 4 O) 1.56 -29.5 -10.2 -10.6 -10.8 0.66", "Zn 69 (4 O, was 5 O) 2.21 27.8 13.9 14.0 13.9 0.66", "O 88 (Ga3, was Ga4) 2.32 1.60 5.50 5.19 5.63 0.23", "O 92 (Ga2Zn) 2.77 5.28 5.70 5.42 5.82 0.63", "O 99 (Ga3) 2.80 6.11 6.13 5.78 6.32 0.54", "O 141 (GaZn2, was GaZn3) 2.94 3.68 4.31 4.03 4.43 0.52", "O 157 (Ga3) 3.02 6.18 5.99 5.57 6.18 0.15", "O 143 (Ga3) 3.07 5.81 5.81 5.50 5.94 0.31", "O 154 (Ga2Zn, was Ga3Zn) 3.19 2.58 5.20 4.90 5.38 0.48", "O 87 (Ga3) 3.20 -5.42 5.23 -4.86 5.43 0.99", "Ga 39 (4 O) 3.23 7.5 11.1 11.1 11.5 0.33", "Ga 3 (5 O) 3.28 -19.2 -21.7 -22.0 -22.6 0.45", "O 167 (Ga2Zn) 3.41 3.04 3.32 3.11 3.45 0.75", "Ga 35 (4 O, was 5 O) 3.94 14.9 19.9 20.1 20.4 0.51", "O 146 (Ga3) 3.95 4.25 4.05 3.78 4.24 0.90", "O 129 (Ga3) 3.96 5.89 5.78 5.38 5.97 0.82", "Ga 54 (4 O) 3.96 10.0 9.9 10.0 10.2 0.56"]}, "run_times": ["r²SCAN ground state, with core levels and field gradients, in VASP, 2 runs (173 to 174 atoms): 474 to 551 s each on 16 vCPUs (Intel Xeon).", "LAK ground state, with core levels and field gradients, in VASP (173 atoms): 762 s on 16 vCPUs (AMD EPYC).", "HSE06 ground state, with core levels and field gradients, in VASP (173 atoms): 2,222 s on 16 vCPUs (Intel Xeon)."]}